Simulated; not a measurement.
{"material": "amorphous Ti₀.₉Ba₀.₁O₁.₆₃N₀.₁₈ on 4H-SiC", "family": "amorphous insulators on GaN and silicon carbide", "design": {"channel": "4H-SiC", "host": "Ti", "guest": "Ba", "share": 0.1, "nitrogen": 0.1}, "what": "one cell of amorphous Ti₀.₉Ba₀.₁O₁.₆₃N₀.₁₈", "formula": "Ba4Ti33N6O61", "method": "Quenched from the melt with the learned potential PET-MAD, which also gave the vibrations, and relaxed with its cell in r²SCAN (our DFT code). The gap with vibrations is from one snapshot, so its difference from the gap at rest is noisy. A gap is at Γ. It passes over one filled level for every 20 anions, and up to as many empty ones that are spread over fewer than ten atoms. The optical permittivity is from r²SCAN in VASP.", "check_against_measurements": {"summary": "Barriers for holes were compared with 18 photoemission values from three groups, mostly of simple oxides on GaN. A change of insulator within one group's values was 0.63 eV off, against 1.03 eV for predicting no change, but among the metal oxides alone it was hardly better than predicting no change. Barriers for electrons failed the same check (1.6 eV off, no better than no change), and oxynitrides, the interface's own dipole and the other properties are unchecked.", "properties": {"barrier for holes": {"bar": "missed, with an error in a change of 0.63 eV, where 0.5 was allowed and predicting no change gives 1.03", "least_change_taken_as_resolved": "0.65 eV"}}, "failed": {"barrier for electrons": "an error in a change of 1.63 eV, against a bar of 0.50 and 1.60 for predicting no change"}}, "known_limit": "Against 12 measured cases on GaN and SiC, ten of this method's conduction edges were within about 0.8 eV, as often high as low. MgO's was about 3 eV too low, and that of an oxide of Al and Ti 1.5 eV too high. So a change in the barrier for electrons between insulators was no better than predicting none.", "caveats": ["By our own rule, a cell is partly crystallised if its cations' strongest Bragg peak is over half a perfect crystal's. Glassy ones have 0.15 to 0.4 of it, and some lie between.", "The hybrid's gaps of these glasses can miss those of real films by about 2 eV either way. Silica's is 9.9 eV against a measured 8.9 (Afanas'ev and Stesmans, 2000), and MgO's barriers on GaN are 2.3 eV for holes and 0.1 for electrons, against a measured 1.2 and 2.8 (Supardan and colleagues, 2019)."], "quench_ps": 14.1, "partly_crystallised": false, "gap_ev": {"r2scan": 2.887, "hse06": 3.942, "dielectric_dependent_pbe0": 4.277, "dielectric_dependent_pbe0_with_vibrations": 4.186}, "cations": {"Ba": {"anions_around": 7.5, "median_bond_angstrom": 2.819}, "Ti": {"anions_around": 5.212, "median_bond_angstrom": 1.919}}, "largest_force_left_ev_angstrom": 0.05, "structure_from_learned_potential": {"lattice_angstrom": [[11.202, 0.0, 0.0], [0.0, 11.202, 0.0], [0.0, 0.0, 11.202]], "sites_fractional": [["O", 0.6107, 0.0599, 0.8718], ["Ti", 0.5929, 0.3769, 0.1243], ["Ti", 0.3362, 0.5736, 0.0601], ["O", 0.7334, 0.8587, 0.3151], ["Ti", 0.5186, 0.031, 0.4823], ["O", 0.0411, 0.559, 0.246], ["O", 0.2205, 0.9115, 0.6777], ["Ti", 0.6583, 0.934, 0.967], ["O", 0.3348, 0.5689, 0.2325], ["O", 0.4617, 0.9495, 0.7064], ["Ti", 0.1599, 0.791, 0.0353], ["O", 0.1883, 0.305, 0.054], ["N", 0.5983, 0.5533, 0.8118], ["O", 0.9628, 0.8625, 0.7491], ["Ti", 0.2269, 0.6202, 0.5419], ["Ti", 0.1502, 0.5361, 0.8307], ["O", 0.6332, 0.7824, 0.0652], ["O", 0.7442, 0.8117, 0.6597], ["Ti", 0.8145, 0.8015, 0.814], ["O", 0.8001, 0.6675, 0.9016], ["O", 0.2608, 0.3093, 0.5945], ["Ti", 0.7061, 0.1969, 0.606], ["O", 0.7994, 0.1357, 0.2379], ["O", 0.4246, 0.1871, 0.9819], ["O", 0.0759, 0.1435, 0.6674], ["O", 0.6068, 0.0153, 0.1041], ["O", 0.0071, 0.7496, 0.0875], ["O", 0.1844, 0.5872, 0.9897], ["O", 0.7146, 0.3662, 0.2601], ["O", 0.079, 0.3945, 0.7923], ["Ti", 0.6411, 0.4934, 0.6585], ["Ti", 0.0736, 0.4358, 0.3427], ["Ti", 0.7596, 0.8427, 0.487], ["O", 0.8072, 0.5251, 0.6513], ["O", 0.8327, 0.6983, 0.4607], ["O", 0.0344, 0.6373, 0.7851], ["O", 0.6357, 0.0574, 0.6043], ["Ti", 0.635, 0.6435, 0.9534], ["O", 0.2135, 0.3537, 0.2978], ["Ti", 0.5698, 0.8106, 0.6693], ["O", 0.9525, 0.2319, 0.9862], ["O", 0.6568, 0.5154, 0.0465], ["O", 0.6567, 0.2524, 0.0579], ["O", 0.2966, 0.7499, 0.1165], ["O", 0.5677, 0.6322, 0.3072], ["Ti", 0.2178, 0.9052, 0.4937], ["Ba", 0.9629, 0.9429, 0.2664], ["O", 0.8526, 0.1604, 0.6572], ["Ti", 0.5168, 0.5787, 0.4508], ["Ti", 0.934, 0.6117, 0.1317], ["Ti", 0.3236, 0.3135, 0.9669], ["O", 0.9848, 0.314, 0.2308], ["Ti", 0.4335, 0.5693, 0.7942], ["Ti", 0.3544, 0.7383, 0.2857], ["N", 0.6606, 0.482, 0.4766], ["Ti", 0.9662, 0.091, 0.5475], ["O", 0.5764, 0.6592, 0.5941], ["O", 0.6587, 0.3315, 0.6933], ["Ti", 0.4592, 0.0986, 0.8437], ["Ti", 0.6517, 0.7524, 0.2284], ["N", 0.4408, 0.4291, 0.4152], ["N", 0.5074, 0.2795, 0.2471], ["O", 0.4576, 0.4705, 0.6502], ["O", 0.914, 0.4239, 0.4155], ["Ti", 0.3387, 0.8734, 0.7857], ["Ti", 0.8453, 0.2752, 0.3246], ["O", 0.6318, 0.8159, 0.8426], ["O", 0.2387, 0.8438, 0.3339], ["Ba", 0.3586, 0.0161, 0.1664], ["O", 0.1371, 0.5059, 0.4747], ["O", 0.5849, 0.8688, 0.5071], ["Ti", 0.1622, 0.268, 0.7176], ["Ti", 0.5862, 0.3338, 0.3899], ["O", 0.3649, 0.9722, 0.9125], ["Ba", 0.0461, 0.0449, 0.8864], ["Ti", 0.819, 0.5384, 0.4898], ["Ti", 0.641, 0.1395, 0.1981], ["O", 0.2485, 0.595, 0.7073], ["O", 0.4789, 0.8282, 0.2528], ["O", 0.1433, 0.9423, 0.0802], ["O", 0.9571, 0.1841, 0.4242], ["Ti", 0.4193, 0.314, 0.6039], ["O", 0.5135, 0.2198, 0.5035], ["O", 0.4504, 0.6373, 0.961], ["Ti", 0.0273, 0.3338, 0.0736], ["O", 0.3246, 0.4508, 0.8646], ["N", 0.4118, 0.4167, 0.0851], ["O", 0.8677, 0.9591, 0.494], ["O", 0.3617, 0.6723, 0.4535], ["Ba", 0.8206, 0.3857, 0.8636], ["O", 0.5657, 0.0639, 0.3328], ["O", 0.3603, 0.9963, 0.4778], ["O", 0.4255, 0.7346, 0.747], ["O", 0.8157, 0.9241, 0.9329], ["Ti", 0.096, 0.7771, 0.717], ["O", 0.7331, 0.2468, 0.4509], ["O", 0.0966, 0.9985, 0.468], ["Ti", 0.3649, 0.3988, 0.2639], ["O", 0.9501, 0.4766, 0.0328], ["O", 0.7965, 0.6579, 0.1968], ["O", 0.2351, 0.2075, 0.8429], ["O", 0.4443, 0.2163, 0.7307], ["O", 0.1884, 0.8048, 0.8694], ["N", 0.1319, 0.751, 0.5519]]}, "structure_after_r2scan": {"lattice_angstrom": [[11.069, 0.127, 0.112], [0.127, 11.256, -0.156], [0.112, -0.156, 11.339]], "sites_fractional": [["O", 0.6137, 0.0526, 0.8815], ["Ti", 0.6015, 0.3721, 0.1217], ["Ti", 0.3337, 0.5717, 0.058], ["O", 0.7357, 0.8587, 0.3185], ["Ti", 0.5188, 0.0305, 0.4828], ["O", 0.0417, 0.5551, 0.2487], ["O", 0.2195, 0.9063, 0.6795], ["Ti", 0.6606, 0.9252, 0.9707], ["O", 0.3294, 0.5704, 0.2268], ["O", 0.462, 0.9521, 0.7172], ["Ti", 0.1579, 0.7939, 0.0375], ["O", 0.1874, 0.3279, 0.0459], ["N", 0.5962, 0.5572, 0.8069], ["O", 0.9621, 0.8595, 0.7452], ["Ti", 0.2316, 0.6161, 0.5411], ["Ti", 0.1463, 0.5386, 0.8316], ["O", 0.6357, 0.7776, 0.0637], ["O", 0.7435, 0.812, 0.6593], ["Ti", 0.8163, 0.7939, 0.8103], ["O", 0.7989, 0.6606, 0.8938], ["O", 0.274, 0.3042, 0.6124], ["Ti", 0.7003, 0.2034, 0.5982], ["O", 0.8026, 0.1316, 0.2338], ["O", 0.4156, 0.1794, 0.9935], ["O", 0.0724, 0.143, 0.6684], ["O", 0.6067, 0.0096, 0.1096], ["O", 0.0081, 0.7511, 0.099], ["O", 0.1829, 0.5965, 0.9867], ["O", 0.7148, 0.3615, 0.2571], ["O", 0.0762, 0.3986, 0.7883], ["Ti", 0.6374, 0.5018, 0.6523], ["Ti", 0.0764, 0.433, 0.3417], ["Ti", 0.7613, 0.8423, 0.4873], ["O", 0.8058, 0.5259, 0.6459], ["O", 0.8338, 0.6958, 0.459], ["O", 0.0291, 0.6412, 0.7921], ["O", 0.6316, 0.0639, 0.6014], ["Ti", 0.6363, 0.637, 0.9532], ["O", 0.2173, 0.3488, 0.2925], ["Ti", 0.5702, 0.8115, 0.6722], ["O", 0.9548, 0.2377, 0.976], ["O", 0.6606, 0.5042, 0.0349], ["O", 0.6616, 0.2433, 0.0575], ["O", 0.2955, 0.7531, 0.1168], ["O", 0.5689, 0.6382, 0.3012], ["Ti", 0.2205, 0.9003, 0.4979], ["Ba", 0.9688, 0.9437, 0.2702], ["O", 0.8485, 0.1716, 0.65], ["Ti", 0.5208, 0.5856, 0.4421], ["Ti", 0.9379, 0.612, 0.1368], ["Ti", 0.3269, 0.3126, 0.9619], ["O", 0.986, 0.3107, 0.2263], ["Ti", 0.4286, 0.5737, 0.7962], ["Ti", 0.354, 0.7384, 0.2826], ["N", 0.6627, 0.4841, 0.4715], ["Ti", 0.965, 0.0915, 0.5469], ["O", 0.5735, 0.6625, 0.5917], ["O", 0.6448, 0.3382, 0.6838], ["Ti", 0.4613, 0.09, 0.8549], ["Ti", 0.6504, 0.759, 0.2279], ["N", 0.4457, 0.4428, 0.3971], ["N", 0.5078, 0.2748, 0.2429], ["O", 0.4527, 0.4782, 0.6471], ["O", 0.9177, 0.4169, 0.4153], ["Ti", 0.3345, 0.8749, 0.7914], ["Ti", 0.8491, 0.2679, 0.3214], ["O", 0.6318, 0.8136, 0.8437], ["O", 0.2364, 0.8436, 0.3348], ["Ba", 0.3559, 0.0156, 0.1657], ["O", 0.1411, 0.5034, 0.4722], ["O", 0.5849, 0.8697, 0.5108], ["Ti", 0.1602, 0.2645, 0.7216], ["Ti", 0.5813, 0.335, 0.3855], ["O", 0.3626, 0.9688, 0.9217], ["Ba", 0.0421, 0.0404, 0.8856], ["Ti", 0.8212, 0.5368, 0.4864], ["Ti", 0.6404, 0.1374, 0.1991], ["O", 0.243, 0.6033, 0.7094], ["O", 0.478, 0.8315, 0.2516], ["O", 0.1366, 0.9457, 0.0842], ["O", 0.9569, 0.175, 0.4178], ["Ti", 0.4333, 0.3124, 0.6339], ["O", 0.5078, 0.2304, 0.5092], ["O", 0.45, 0.6353, 0.9623], ["Ti", 0.0229, 0.3379, 0.0697], ["O", 0.325, 0.4531, 0.8622], ["N", 0.4161, 0.4157, 0.0797], ["O", 0.8684, 0.9587, 0.499], ["O", 0.3614, 0.6769, 0.4503], ["Ba", 0.8255, 0.3924, 0.8506], ["O", 0.5669, 0.0665, 0.3371], ["O", 0.3602, 0.9928, 0.4865], ["O", 0.424, 0.7377, 0.7521], ["O", 0.8198, 0.9123, 0.9345], ["Ti", 0.0996, 0.7722, 0.717], ["O", 0.7301, 0.2475, 0.4452], ["O", 0.0993, 0.9962, 0.4741], ["Ti", 0.3665, 0.3993, 0.2542], ["O", 0.949, 0.481, 0.0307], ["O", 0.7942, 0.6554, 0.1955], ["O", 0.2292, 0.2047, 0.8457], ["O", 0.453, 0.2217, 0.7614], ["O", 0.1832, 0.8118, 0.8726], ["N", 0.133, 0.746, 0.5512]]}, "run_times": ["r²SCAN and HSE06 on the channel's crystal in our DFT code (8 atoms): 8 s on 16 vCPUs (Intel Xeon).", "melt, quench and vibrations of the glass with PET-MAD, 6 runs (104 atoms): 1,143 to 1,700 s each on 4 vCPUs (Intel Xeon).", "r²SCAN relaxation of the glass in our DFT code, 6 runs (104 atoms): 230 to 716 s each on 16 vCPUs (AMD EPYC, Intel Xeon).", "levels of the glass in our DFT code, once with HSE06 and twice with dielectric-dependent PBE0, 6 runs (104 atoms): 308 to 1,973 s each on 16 vCPUs (AMD EPYC, Intel Xeon).", "melt and quench of the insulator on the channel with PET-MAD, 10 runs (280 atoms): 973 to 1,430 s each on 16 vCPUs (AMD EPYC, Intel Xeon).", "r²SCAN relaxation of the stack in our DFT code, 10 runs (376 atoms): 237 to 542 s each on 16 vCPUs (AMD EPYC, Intel Xeon)."]}